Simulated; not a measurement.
{"formula": "YRuB2", "space_group": "Pnma", "property": "surface energy and work function", "of": {"face": "(1 0 0)", "termination": "Y, with 2 B at 0.71 Å beneath it as cut"}, "method": {"name": "r²SCAN on a slab", "program": "dft", "known_error": "In our r²SCAN tests, work functions were 0.2 eV too low on average and up to 0.7 (37 faces of 16 crystals), and five elements' mean surface energies within 21% of measurement; compounds' are untested."}, "notes": ["The surface stress is rough: in our test on one face of a metal, it went from 0.8 to 1.9 N/m with the mesh and the thickness.", "The cut parts a slightly buckled plane of atoms, and a face that ends in the whole plane can have very different values.", "The slab is bare and stoichiometric. A learned potential (PET-OMat) chose its cut and starting positions, from which r²SCAN relaxed it. A reconstruction may have been missed, and no other thickness was tried."], "structure": {"cell": {"a": 5.9, "b": 5.308, "c": 6.353}, "sites": [["Y", "4c", 0.0106, 0.25, 0.1635], ["Ru", "4c", 0.1814, 0.25, 0.682], ["B", "8d", 0.1304, 0.5847, 0.4608]], "relaxed_in": "r²SCAN", "starting_structure": "a calculated one from the Materials Project", "slab": {"atoms": 32, "thickness_A": 11.8, "surface_cell": {"a": 5.31, "b": 6.35, "gamma": 90.0}}}, "values": {"surface_energy_J_per_m2": 2.35, "work_function_eV": 2.7, "tensile_surface_stress_averaged_over_directions_N_per_m": 1.6, "outer_atoms_move_out_from_slab_middle_A": {"Y": -0.05}}, "ground_state": {"method": "r²SCAN", "program": "dft", "energy_above_hull_meV_per_atom": 2, "magnetic_order": "none"}, "notes_on_the_results": {"notes": ["The cut breaks 23.7 Y–B (2.68 to 2.97 Å), 17.8 Y–Ru (2.93 to 3.05 Å), 11.9 Ru–B (2.23 Å), 11.9 Y–Y (3.15 to 3.37 Å), 5.9 B–B (1.85 Å) and 5.9 Ru–Ru (3.07 Å) bonds per nm², for the two new faces together.", "Another cut of this face gives 2.24 J/m²."]}, "run_times": {"this_property": ["The learned potential PET-OMat, first guess at the structure, which DFT may not use (16 atoms): 12 s on 4 vCPUs (AMD EPYC).", "The learned potential PET-OMat, screening and relaxations of candidate slabs, 3 runs (at most 112 atoms): from 42 s (1 face) to 3.0 min (14 faces) on 16 vCPUs (AMD EPYC), summing to 4.8 min.", "r²SCAN relaxation in a fixed cell, 4 runs (cell with vacuum): from 40 s (32 atoms, 42 k-points, 9 steps) to 63 s (32 atoms, 49 k-points, 7 steps) on 16 vCPUs (AMD EPYC), summing to 3.5 min.", "r²SCAN single point, 7 runs: from 17 s (16 atoms, 1,089 k-points) to 65 s (32 atoms, 110 k-points, cell with vacuum) on 16 vCPUs (AMD EPYC), summing to 4.0 min.", "Together these used 3.3 vCPU-hours.", "These runs were for 4 cuts of its faces together."]}}